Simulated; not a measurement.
{"formula": "Na2SrZrF8", "space_group": "I-4", "property": "electric field gradients and quadrupole couplings", "method": {"name": "r²SCAN", "program": "dft", "known_error": "In our tests on 74 crystals, 83 quadrupole couplings of various elements lay typically 10% from the measured ones, and within 25% four times in five, though small ones can be far off."}, "notes": ["The gradients are for atoms at rest. Vzz is the tensor's principal value of largest size. A coupling is the size of eQVzz/h, for the isotope's tabulated quadrupole moment Q (Stone, IAEA, INDC(NDS)-0833, 2021). A site's number counts its element's sites in the structure's order.", "The remaining notes are on the crystal's structure and ground state.", "The gap of a halide in r²SCAN is typically 25 to 35% too narrow, by our tests."], "structure": {"cell": {"a": 5.581, "c": 10.77}, "sites": [["Na", "2a", 0, 0, 0], ["Na", "2c", 0, 0.5, 0.25], ["Sr", "2b", 0, 0, 0.5], ["Zr", "2d", 0, 0.5, 0.75], ["F", "8g", 0.1541, 0.3082, 0.9029], ["F", "8g", 0.2103, 0.2202, 0.6758]], "relaxed_in": "r²SCAN", "starting_structure": "a calculated one from the Alexandria database"}, "values": {"sites": {"Na1": {"Vzz_1e21_V_per_m2": 0.74, "asymmetry": 0.0, "Vzz_axis": "along c", "isotope": "23Na", "quadrupole_coupling_size_MHz": 1.87, "highest_NQR_line_MHz": 0.936}, "Na2": {"Vzz_1e21_V_per_m2": 1.99, "asymmetry": 0.0, "Vzz_axis": "along c", "isotope": "23Na", "quadrupole_coupling_size_MHz": 5.0, "highest_NQR_line_MHz": 2.5}, "Sr": {"Vzz_1e21_V_per_m2": -0.29, "asymmetry": 0.0, "isotope": "87Sr", "quadrupole_coupling_size_MHz": 2.13, "highest_NQR_line_MHz": 0.355}, "Zr": {"Vzz_1e21_V_per_m2": -3.33, "asymmetry": 0.0, "isotope": "91Zr", "quadrupole_coupling_size_MHz": 14.2, "highest_NQR_line_MHz": 4.25}, "F1": {"Vzz_1e21_V_per_m2": 5.44, "asymmetry": 0.09}, "F2": {"Vzz_1e21_V_per_m2": 5.38, "asymmetry": 0.63}}}, "ground_state": {"method": "r²SCAN", "program": "dft", "energy_above_hull_meV_per_atom": 21, "magnetic_order": "none"}, "run_times": {"this_property": ["r²SCAN single point with electric field gradients (12 atoms, 245 k-points): 14 s on 4 vCPUs (Intel Xeon)."]}}